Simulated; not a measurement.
{"formula": "K2F13", "space_group": "P-1", "property": "magnetic ground state among collinear orders", "method": {"name": "r²SCAN", "program": "dft", "known_error": "On insulators without a U in our tests, it told rightly whether a magnet has a net moment or is an antiferromagnet in 124 of 135, missed measured ordered moments by 0.4 μB on average, and gave an order to 9 of 22 that really have none. Its competing phases and elements may have used any of our builds. Put on one zero, their energies agreed within 0.13 meV per atom in nine of ten, but about one magnetic run in fifty ended in another state."}, "notes": ["The moments are spins alone, and a site's is that within a sphere whose radius is about 0.4 of its atom's shortest bond.", "A label such as F2 counts that element's sites, in the structure's order.", "DFT overbinds the F₃⁻ ion. In our test of the free ion, F⁻ and F₂ bind by 1.03 eV in CCSD(T), but by 1.76 in r²SCAN and 1.24 in HSE06. So a crystal that holds it can seem more stable than it is, by about that difference for each ion. In our tests on three salts of Br₃⁻ and I₃⁻, which are measured from the solid halogens, r²SCAN and HSE06 differed by under 0.1 eV, against 0.6 to 0.7 for those of F₃⁻.", "Where the moments lie on non-metals, the gap in r²SCAN can be far narrower than a hybrid functional's."], "caution": "Some of these results are doubtful; see the notes after them.", "values": {"magnetic_order": "ferromagnetic", "kind_of_order_is_decided_in_this_method": false, "net_moment_μB_per_formula_unit": 1.0, "magnetisation_T": 0.049, "site_moments_μB": {"F2": 0.49}}, "structure": {"cell": {"a": 4.652, "b": 6.354, "c": 8.203, "alpha": 83.25, "beta": 89.2, "gamma": 94.51}, "sites": [["K", "2i", 0.341, 0.9659, 0.2594], ["F", "1a", 0, 0, 0], ["F", "2i", 0.1544, 0.9633, 0.5753], ["F", "2i", 0.1543, 0.4482, 0.2313], ["F", "2i", 0.2284, 0.3154, 0.5904], ["F", "2i", 0.2577, 0.5414, 0.5895], ["F", "2i", 0.2626, 0.8352, 0.9633], ["F", "2i", 0.3849, 0.4063, 0.1303]], "relaxed_in": "r²SCAN", "starting_structure": "a calculated one from the Alexandria database"}, "ground_state": {"method": "r²SCAN", "program": "dft", "energy_above_hull_meV_per_atom": 50}, "notes_on_the_results": {"notes": ["The lowest orders that were compared lie within 1 meV per magnetic atom of each other, so in this method the crystal would order only below about 10 K, if at all, unless other pairs of spins couple more strongly.", "The crystal's relaxation moved far from the starting structure.", "Another structure of this formula, one from Alexandria in space group P-1 too but with its atoms arranged differently, lies 5 meV per atom below the crystal.", "The magnetic order is undecided, since the lowest states are too close to rank with confidence. One of them has opposed spins and no net moment, and the values are for another.", "This is the lowest state found from 22 collinear starts. With the full k-points, and relaxed only where that promised a gain, the best other state, in which the share of F2–F2 pairs that are opposed is none at 3.41 Å, none at 6.22 Å and all at 7.17 Å, lies within 0.1 meV per magnetic atom of it. The atoms that count as magnetic here are 15% of the F."]}}